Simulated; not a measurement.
{"material": "amorphous Si₈₇Mg₁₃ oxynitride with 43% N", "nominal_atomic_percent": {"Mg": 5.12, "N": 26.06, "O": 34.55, "Si": 34.26}, "how_its_cells_were_made": "The learned potential PET-MAD-S 1.6 cooled 6 melts of about 100 atoms (starting temperature 3700 to 4400 K) at 81 to 97 K/ps, with its pressure corrected to DFT's, to 45% of their starting temperature, and then to 300 K in a few ps. VASP, in r²SCAN+rVV10 without spin, then relaxed each glass's atoms and volume at 0 K. Springs kept the hot anions from pairing. So fast a quench leaves more disorder than a real glass has, and the composition may really crystallise or unmix.", "cell": "Number 6 of 6. One cell's values scatter about the glass's.", "atoms_in_the_cell": {"Mg": 6, "N": 26, "O": 35, "Si": 34}, "structure": {"method": "A learned potential's quench, last relaxed in r²SCAN+rVV10 by our DFT code.", "cubic_cell_side_angstrom": 10.912, "positions_angstrom": {"Mg": [[6.87, 9.78, 7.45], [10.14, 3.76, 8.22], [0.6, 5.4, 1.36], [9.22, 10.09, 5.45], [8.52, 2.75, 5.48], [4.2, 0.12, 9.51]], "N": [[0.69, 2.67, 9.12], [1.23, 2.38, 4.41], [9.87, 1.68, 10.9], [4.24, 8.92, 2.54], [0.07, 6.95, 5.5], [5.92, 6.46, 5.17], [1.0, 5.23, 3.38], [1.43, 9.65, 2.06], [9.42, 5.53, 7.44], [8.48, 7.99, 5.64], [6.65, 9.43, 0.76], [1.12, 6.15, 7.99], [10.71, 6.33, 10.64], [3.51, 9.93, 0.25], [1.78, 1.43, 7.03], [0.14, 10.66, 8.77], [8.48, 0.86, 4.46], [3.0, 4.04, 7.97], [3.62, 1.9, 9.09], [10.57, 0.81, 2.61], [9.6, 3.37, 3.58], [2.19, 7.89, 4.21], [1.3, 0.89, 0.26], [7.86, 5.66, 9.99], [10.2, 9.05, 3.87], [8.51, 9.34, 9.94]], "O": [[6.44, 2.23, 4.88], [2.39, 7.36, 1.35], [6.47, 5.8, 7.68], [7.19, 4.73, 3.23], [10.85, 0.28, 6.0], [6.54, 10.76, 5.94], [5.86, 10.13, 9.08], [0.68, 3.2, 1.81], [9.35, 4.96, 1.43], [2.11, 10.72, 4.49], [7.3, 0.87, 10.37], [10.46, 8.01, 8.38], [2.31, 5.48, 5.71], [1.93, 7.96, 9.75], [5.71, 0.13, 3.51], [10.25, 2.83, 6.42], [4.55, 7.74, 0.0], [4.97, 4.18, 4.71], [7.54, 4.45, 5.77], [3.82, 1.8, 4.81], [7.5, 3.25, 0.04], [8.81, 10.01, 7.45], [5.18, 2.83, 7.0], [6.02, 8.21, 6.77], [9.57, 9.68, 1.36], [8.05, 1.69, 1.94], [8.49, 7.31, 1.08], [1.86, 9.48, 6.73], [2.87, 1.05, 2.38], [5.54, 3.97, 9.4], [4.15, 9.42, 5.18], [6.49, 8.73, 3.99], [7.88, 3.65, 8.27], [3.93, 6.54, 7.39], [9.21, 6.27, 3.65]], "Si": [[10.6, 6.59, 7.07], [6.9, 7.88, 5.29], [4.98, 2.73, 5.41], [7.13, 4.22, 9.73], [8.81, 4.86, 2.98], [5.11, 9.56, 3.86], [7.86, 5.04, 7.33], [8.22, 1.87, 0.34], [2.97, 8.18, 0.01], [0.48, 3.62, 3.45], [2.52, 9.32, 5.22], [9.68, 9.54, 8.69], [2.32, 10.88, 1.23], [9.03, 6.05, 0.15], [8.37, 8.84, 0.71], [7.03, 10.22, 10.18], [10.67, 9.94, 2.57], [1.0, 10.82, 7.24], [2.53, 8.42, 2.63], [9.68, 7.59, 4.53], [9.15, 1.62, 3.14], [4.47, 3.22, 8.44], [2.59, 5.54, 7.3], [6.8, 0.66, 4.63], [5.42, 6.67, 6.81], [1.42, 6.33, 4.63], [0.17, 1.71, 1.25], [2.54, 1.28, 3.97], [0.24, 1.2, 9.81], [0.61, 7.03, 9.38], [2.19, 2.52, 8.36], [0.53, 1.87, 5.91], [5.0, 9.02, 0.99], [6.39, 4.96, 4.63]]}}, "density": {"method": "The volume that VASP's r²SCAN+rVV10 gave after the learned potential's quench.", "known_error": "It was 4% from the measured density (root mean square) in 45 oxide glasses and dense films.", "g_per_cm3": 2.59}, "thermal_conductivity": {"method": "Calculated by the harmonic theory of Allen and Feldman, in r²SCAN+rVV10 without spin, by our plane-wave PAW DFT code. That relaxed the cell's atoms again at its volume, to 0.003 eV/Å, and found its force constants by perturbation theory, at 500 eV and Γ. They were interpolated to 4×4×4 wavevectors, with the long-ranged forces of the Born charges. A mode's diffusivity sums its couplings to the others by the heat flux, and we gave that sum's delta function a Gaussian's standard deviation of 1.6 meV, which is four spacings of the lower half of the modes. The modes have Bose–Einstein statistics, and the structure is frozen at every temperature. Anharmonicity, the long free paths of sound waves, any electrons' heat and a film's interfaces are left out.", "known_error": "It usually reads low, and it failed its check on films. For about 55 bulk oxide glasses at room temperature, it gave a median 0.8 of the measured value, and 0.65 to 1.1 for eight in ten. About a quarter of those were measured as diffusivities, which we multiplied by our own heat capacities. For 19 oxide and nitride films the median was 0.8 too, but that range was 0.5 to 1.6, and it predicted the changes between one laboratory's films no better than assuming none. In–Zn and In–Ga–Zn oxides read 0.45 to 0.75, and no oxide of Hf or Zr could be checked. Other temperatures are nearly unchecked, and the cold values can be much lower still, as Si₃N₄'s was at 100 K.", "at_300_k_w_per_m_k": 1.04, "along_x_y_and_z_at_300_k_w_per_m_k": [1.11, 0.985, 1.02], "by_temperature_w_per_m_k": {"100 K": 0.427, "150 K": 0.653, "200 K": 0.821, "250 K": 0.945, "300 K": 1.04, "400 K": 1.16, "500 K": 1.24, "600 K": 1.29}}, "dielectric_response": {"method": "Perturbation theory in r²SCAN+rVV10 by our DFT code, on a shifted 2×2×2 mesh, with the ions' part from the harmonic modes at Γ. One soft mode can dominate that part in a cell.", "known_error": "These weren't themselves checked against measurements. In 356 oxide cells both constants were a median 2% above those of a method in VASP, whose static constant erred by about 25% against measured oxides. That one was 1.6 to 1.8 times too high for five of nine films with much La or Zr, and only 0.4 to 0.6 of the four highest measured constants, those of Nb₂O₅, SrTa₂O₆, LaLuO₃ and a bismuth borate.", "electronic_dielectric_constant": 2.89, "static_dielectric_constant": 6.32, "mean_born_charges_e": {"Mg": 2.01, "N": -2.15, "O": -1.8, "Si": 3.14}}, "run_times": ["r²SCAN+rVV10 relaxation, perturbation theory with a field and Allen–Feldman sums in our DFT code (101 atoms): 381 s on 16 vCPUs (AMD EPYC)."]}